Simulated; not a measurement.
{"material": "amorphous SiO₂/largely crystalline HfO₂ with an oxide layer of Y, at 10.9×10¹⁴ cations/cm²", "family": "thinner and thicker dipole layers between amorphous silica and largely crystalline hafnia", "design": {"dopant": "Y", "codopant": null, "share": 50, "cations": 12}, "added_cations_1e14_per_cm2": {"Y": 10.88}, "method": "Learned potentials made this structure. NEP89 quenched the two films, and PET-MAD relaxed them, and then, with every mass set to 25 u, melted the middle of the stack at 5000 K, held it at 3200 K for 4.5 ps, cooled it to 1400 K in 9 ps and then to 100 K, and relaxed it. r²SCAN at 500 eV (PAW, Γ point, dipole correction) then relaxed it for up to 12 steps, towards 0.12 eV/Å. Atoms tagged 0 stayed where the potentials put them, and those tagged 2 moved as one body. The undoped stacks' and crystalline oxides' values were calculated beforehand in the DFT code, with the same PAW files. A threshold shift is the vacuum step of a blank, which is the same stack with a layer of HfO₂, less this stack's. The blank's layer has as many cations as this one. What HSE06 adds to the blank is taken from a blank with eight. No cell was tested for whether bonds still join the silica to the hafnia.", "check_against_measurements": "At this dose the method failed its check. With La, Al and Y, mean shifts from the blank were 0.37 V off, where predicting no shift gives 0.29, though the three came out in the measured order. From the stack with no layer, which wasn't the check's zero, they were 0.20 V off. The measured values were interpolated or scaled from other doses, and the other elements and quantities are unchecked at this one. Measured with Y alone, in other stacks: −0.14 V for 0.1 nm of its oxide, and −0.22 V for 0.7 nm (Zheng et al., IEEE Transactions on Electron Devices, 2022).", "limits": "There is no silicon channel, gate metal or fixed charge, and the layer was put at the interface by hand. The potentials have no explicit long-range electrostatics. PET-MAD's energies favour large dipoles more than r²SCAN's do, so it probably exaggerates differences between layers. The slab's free faces can set its gap. The melt's height is fixed by an assumed volume for each oxide, which the added thickness mostly repeats.", "note": "This is one small glass. Its step scatters from glass to glass by 0.6 to 1.2 V, depending on the layer, so only the mean of many is a prediction. A state's shares are as the DFT code divides it among the atoms, and another division would give other shares.", "zero_of_the_shifts": "The blank only adds HfO₂ to HfO₂, which should shift nothing, yet its vacuum step lies 0.41 ± 0.05 V from that of the stack with no layer, for an unknown cause. So the zero of these shifts is unsure by about that much, and those from the blank were mostly more negative than the measured ones.", "threshold_shift_of_all_cells_V": {"mean": -0.667, "standard_error": 0.079, "cells": 128, "mean_from_the_stack_with_no_layer": -0.257}, "r2SCAN": {"vacuum_step_hafnia_less_silica_eV": -0.811, "slab_gap_eV": 4.095, "highest_filled_state_shares": {"O": 0.93, "Si": 0.01, "Hf": 0.0, "Y": 0.06}, "lowest_empty_state_shares": {"O": 0.51, "Si": 0.02, "Hf": 0.12, "Y": 0.34}, "threshold_shift_V": -1.171, "largest_force_left_eV_per_angstrom": 0.077, "dopants": {"Y": {"effective_coordination_number": 5.01, "oxygen_bond_angstrom": 2.233, "share_of_its_oxygens_on_Si": 0.42, "share_of_its_oxygens_on_Hf": 0.56}}, "Si_O_Si_bridges": 40, "oxygens_on_one_Si": 16, "O_O_bonds": 0}, "structure_from_the_learned_potentials": {"cell_angstrom": [10.5, 10.5, 30.0], "elements": "O O O O Si O Si O O O O O Si O O Si Si Si O Si Si O O O Si O Si O O Si O O O Si O O O O O Si Si O O Si O O O O O Si Si O O O O O O Si Si O Si O O O Si Si O O Si O O Si O O Hf Hf O O O O O O O O O Hf Hf O Hf O Hf Hf Hf Hf O O Hf O Hf O O O O O O O O Hf Hf O Hf Hf Hf O O O Hf O O O O O O Hf O Hf O O O O O O Hf Hf O O O Hf O O O O Hf Hf O O Y O Y O O Y O Y Y Y O O O O Y Y O O O Y O O O Y O Y O Y", "tags": "101100001101111010111001000011101101111100010001011101000000111001010010112112121122211212111222212212111212222211222221211211111212212111122212111111111111111111111111111111", "positions_angstrom": [[2.24, 7.644, 10.068], [8.443, 6.073, 7.652], [7.021, 4.996, 12.717], [0.487, 9.62, 9.915], [9.724, 2.888, 8.134], [2.887, 0.908, 7.838], [4.263, 3.494, 6.806], [10.034, 6.24, 5.642], [9.683, 1.044, 12.046], [8.388, 3.57, 15.964], [4.219, 4.968, 6.139], [10.055, 6.73, 9.904], [3.721, 1.711, 8.958], [4.786, 7.486, 10.324], [6.877, 1.691, 17.275], [7.697, 0.242, 5.663], [2.336, 2.115, 11.741], [8.454, 5.959, 6.019], [4.984, 9.823, 11.406], [3.394, 4.837, 12.192], [6.016, 6.04, 13.448], [3.634, 6.554, 8.001], [2.22, 6.694, 5.836], [2.874, 1.458, 10.324], [1.938, 1.7, 6.752], [7.77, 4.581, 5.429], [6.352, 8.117, 5.923], [4.83, 7.526, 5.778], [7.953, 5.378, 10.215], [5.92, 0.368, 10.492], [9.34, 6.007, 12.59], [3.028, 2.708, 6.05], [8.89, 8.756, 8.777], [9.127, 5.702, 9.098], [8.655, 2.882, 6.946], [9.451, 2.029, 9.527], [5.116, 0.958, 9.21], [4.53, 5.4, 13.176], [8.953, 3.53, 11.718], [7.194, 2.476, 15.875], [7.491, 9.409, 8.306], [9.236, 10.458, 5.22], [0.541, 7.594, 7.737], [9.844, 2.332, 11.115], [6.641, 9.567, 5.191], [3.904, 3.24, 8.398], [10.012, 4.357, 8.768], [7.024, 9.89, 9.791], [6.643, 8.289, 7.506], [3.494, 6.745, 9.647], [8.339, 5.021, 11.767], [3.416, 8.36, 12.634], [7.672, 0.173, 7.297], [0.926, 2.798, 11.341], [0.144, 10.117, 7.504], [0.609, 8.67, 5.336], [5.844, 3.1, 6.635], [0.024, 8.908, 8.585], [0.727, 7.261, 6.137], [7.322, 1.73, 5.111], [1.343, 4.86, 14.432], [3.417, 3.227, 12.178], [3.317, 5.397, 10.647], [1.306, 0.767, 5.579], [0.179, 10.134, 5.874], [4.81, 8.213, 11.804], [0.671, 2.4, 7.552], [0.774, 6.238, 15.072], [3.73, 6.478, 6.403], [7.495, 7.1, 5.377], [6.443, 1.429, 11.517], [7.357, 3.101, 6.017], [10.411, 10.345, 19.079], [7.482, 1.878, 20.803], [7.391, 7.157, 24.461], [1.108, 3.629, 20.639], [2.348, 9.044, 20.837], [8.539, 1.908, 24.889], [7.859, 7.007, 19.57], [8.865, 3.659, 23.076], [4.972, 8.894, 21.144], [2.588, 3.633, 18.923], [3.289, 5.404, 24.886], [0.891, 3.655, 22.883], [0.852, 8.907, 24.841], [6.448, 0.15, 20.734], [3.717, 8.898, 19.348], [8.54, 8.906, 24.889], [3.815, 5.322, 19.337], [6.14, 3.66, 22.876], [5.435, 0.068, 16.984], [1.097, 0.195, 20.747], [3.724, 1.924, 19.386], [7.391, 3.657, 24.462], [3.295, 8.911, 24.885], [6.099, 8.909, 24.83], [4.731, 8.91, 23.356], [10.361, 3.739, 19.063], [9.983, 8.908, 23.367], [3.294, 1.908, 24.885], [10.499, 3.959, 14.289], [3.61, 3.657, 23.068], [4.04, 8.968, 17.262], [7.518, 8.919, 21.207], [5.122, 7.267, 19.151], [3.615, 7.158, 23.076], [10.273, 1.873, 21.119], [4.73, 1.909, 23.355], [7.394, 0.156, 24.462], [0.85, 1.909, 24.844], [9.982, 1.908, 23.368], [2.144, 3.656, 24.466], [6.291, 7.304, 20.801], [6.681, 9.078, 16.826], [8.863, 7.161, 23.071], [6.094, 5.408, 24.833], [2.144, 7.157, 24.466], [6.141, 7.156, 22.874], [0.893, 7.16, 22.882], [10.224, 9.003, 21.279], [3.614, 0.16, 23.069], [2.416, 0.215, 18.958], [5.068, 0.1, 19.164], [2.149, 0.157, 24.467], [5.94, 7.485, 12.681], [6.32, 3.505, 20.746], [5.048, 3.563, 19.198], [2.283, 1.91, 20.852], [2.421, 5.241, 20.865], [0.846, 5.412, 24.834], [1.201, 9.01, 16.47], [8.537, 5.41, 24.885], [4.728, 5.407, 23.358], [9.226, 5.444, 19.152], [6.098, 1.91, 24.829], [4.969, 1.855, 21.166], [7.737, 4.166, 19.5], [1.124, 0.277, 17.344], [5.282, 5.431, 21.09], [8.867, 0.157, 23.076], [0.893, 0.156, 22.886], [6.142, 0.157, 22.876], [8.966, 8.846, 19.732], [9.978, 5.411, 23.361], [7.701, 9.52, 12.916], [7.819, 10.4, 19.22], [2.698, 9.932, 14.524], [7.888, 1.386, 14.836], [6.44, 0.498, 13.505], [0.613, 8.749, 12.381], [10.354, 7.373, 19.06], [8.874, 1.916, 18.987], [2.477, 4.08, 15.19], [9.163, 9.539, 11.509], [5.545, 7.311, 16.905], [1.025, 7.014, 17.187], [10.181, 5.38, 21.101], [9.486, 5.911, 17.158], [2.578, 7.095, 18.899], [1.95, 5.262, 12.891], [8.94, 5.462, 15.112], [0.735, 6.754, 11.67], [4.222, 5.504, 17.324], [5.822, 3.006, 15.23], [10.057, 1.478, 17.088], [2.217, 9.639, 11.131], [6.511, 6.243, 14.972], [2.339, 0.81, 12.693], [4.744, 10.494, 14.992], [1.252, 7.127, 20.758], [1.495, 0.928, 15.426], [4.094, 3.534, 16.411], [3.888, 1.601, 17.342], [10.03, 1.954, 14.983]]}, "structure_after_r2SCAN": {"cell_angstrom": [10.5, 10.5, 30.0], "elements": "O O O O Si O Si O O O O O Si O O Si Si Si O Si Si O O O Si O Si O O Si O O O Si O O O O O Si Si O O Si O O O O O Si Si O O O O O O Si Si O Si O O O Si Si O O Si O O Si O O Hf Hf O O O O O O O O O Hf Hf O Hf O Hf Hf Hf Hf O O Hf O Hf O O O O O O O O Hf Hf O Hf Hf Hf O O O Hf O O O O O O Hf O Hf O O O O O O Hf Hf O O O Hf O O O O Hf Hf O O Y O Y O O Y O Y Y Y O O O O Y Y O O O Y O O O Y O Y O Y", "tags": "101100001101111010111001000011101101111100010001011101000000111001010010112112121122211212111222212212111212222211222221211211111212212111122212111111111111111111111111111111", "positions_angstrom": [[2.157, 7.406, 10.205], [8.443, 6.073, 7.652], [6.849, 4.803, 12.492], [0.528, 9.594, 9.905], [9.724, 2.888, 8.134], [2.887, 0.908, 7.838], [4.263, 3.494, 6.806], [10.034, 6.24, 5.642], [9.681, 1.106, 12.074], [8.29, 3.562, 15.652], [4.219, 4.968, 6.139], [9.967, 6.731, 9.934], [3.765, 1.693, 8.914], [4.666, 7.726, 10.202], [6.817, 1.685, 16.965], [7.697, 0.242, 5.663], [2.384, 2.042, 11.668], [8.454, 5.959, 6.019], [5.02, 9.928, 11.374], [3.442, 4.771, 12.039], [5.967, 5.946, 13.24], [3.634, 6.554, 8.001], [2.22, 6.694, 5.836], [2.976, 1.384, 10.287], [1.938, 1.7, 6.752], [7.77, 4.581, 5.429], [6.352, 8.117, 5.923], [4.83, 7.526, 5.778], [7.85, 5.322, 10.076], [5.933, 0.418, 10.373], [9.071, 6.029, 12.49], [3.028, 2.708, 6.05], [8.896, 8.768, 8.773], [9.107, 5.692, 9.081], [8.655, 2.882, 6.946], [9.454, 1.988, 9.499], [5.148, 0.891, 9.037], [4.44, 5.383, 13.149], [9.006, 3.57, 11.59], [7.2, 2.398, 15.552], [7.491, 9.409, 8.306], [9.236, 10.458, 5.22], [0.541, 7.594, 7.737], [9.883, 2.335, 11.059], [6.641, 9.567, 5.191], [3.904, 3.24, 8.398], [10.012, 4.357, 8.768], [7.037, 9.883, 9.779], [6.643, 8.289, 7.506], [3.495, 6.718, 9.643], [8.202, 4.962, 11.617], [3.53, 8.403, 12.65], [7.672, 0.173, 7.297], [0.981, 2.728, 11.224], [0.144, 10.117, 7.504], [0.609, 8.67, 5.336], [5.844, 3.1, 6.635], [0.024, 8.908, 8.585], [0.727, 7.261, 6.137], [7.322, 1.73, 5.111], [1.309, 4.776, 14.128], [3.473, 3.159, 12.091], [3.654, 5.318, 10.525], [1.306, 0.767, 5.579], [0.179, 10.134, 5.874], [4.875, 8.301, 11.733], [0.671, 2.4, 7.552], [0.759, 6.225, 14.614], [3.73, 6.478, 6.403], [7.495, 7.1, 5.377], [6.42, 1.603, 11.267], [7.357, 3.101, 6.017], [10.211, 10.287, 18.692], [7.302, 1.832, 20.388], [7.205, 7.098, 24.007], [0.958, 3.575, 20.206], [2.177, 9.007, 20.365], [8.353, 1.848, 24.435], [7.687, 6.924, 19.138], [8.679, 3.599, 22.622], [4.785, 8.829, 20.703], [2.444, 3.579, 18.505], [3.102, 5.344, 24.433], [0.705, 3.595, 22.429], [0.666, 8.847, 24.388], [6.283, 0.096, 20.313], [3.54, 8.856, 18.899], [8.354, 8.846, 24.435], [3.663, 5.263, 18.913], [5.953, 3.6, 22.423], [5.448, 0.03, 16.679], [0.914, 0.15, 20.324], [3.565, 1.879, 18.951], [7.205, 3.598, 24.009], [3.108, 8.851, 24.432], [5.912, 8.849, 24.376], [4.544, 8.85, 22.902], [10.228, 3.685, 18.623], [9.796, 8.848, 22.913], [3.107, 1.848, 24.431], [10.462, 3.903, 13.978], [3.424, 3.598, 22.614], [3.888, 8.946, 16.742], [7.338, 8.851, 20.765], [4.949, 7.244, 18.711], [3.429, 7.098, 22.622], [10.093, 1.823, 20.675], [4.544, 1.85, 22.902], [7.208, 0.097, 24.008], [0.663, 1.849, 24.39], [9.796, 1.849, 22.914], [1.958, 3.596, 24.012], [6.115, 7.251, 20.356], [6.617, 8.973, 16.609], [8.677, 7.101, 22.617], [5.908, 5.349, 24.379], [1.958, 7.098, 24.013], [5.955, 7.096, 22.421], [0.707, 7.101, 22.428], [10.043, 8.933, 20.835], [3.428, 0.101, 22.615], [2.252, 0.189, 18.499], [4.897, 0.015, 18.76], [1.962, 0.098, 24.014], [5.982, 7.359, 12.422], [6.152, 3.454, 20.294], [4.911, 3.51, 18.717], [2.106, 1.849, 20.416], [2.254, 5.199, 20.422], [0.66, 5.352, 24.38], [1.063, 8.93, 16.101], [8.35, 5.351, 24.432], [4.541, 5.348, 22.904], [9.089, 5.384, 18.743], [5.912, 1.851, 24.376], [4.793, 1.811, 20.708], [7.593, 4.111, 19.078], [0.882, 0.188, 16.98], [5.102, 5.373, 20.626], [8.68, 0.098, 22.623], [0.706, 0.097, 22.433], [5.955, 0.097, 22.422], [8.776, 8.782, 19.291], [9.792, 5.351, 22.908], [7.517, 9.633, 12.67], [7.638, 10.362, 18.81], [2.767, 9.802, 14.52], [7.919, 1.28, 14.587], [6.307, 0.73, 13.272], [0.575, 8.779, 12.387], [10.198, 7.338, 18.631], [8.715, 1.879, 18.591], [2.42, 4.016, 14.924], [9.112, 9.588, 11.47], [5.42, 7.259, 16.51], [0.919, 6.938, 16.785], [10.014, 5.33, 20.655], [9.457, 5.85, 16.766], [2.432, 7.041, 18.466], [1.935, 5.16, 12.581], [8.85, 5.407, 14.791], [0.562, 6.758, 11.774], [4.114, 5.459, 16.908], [5.826, 2.795, 14.787], [9.856, 1.392, 16.67], [2.233, 9.539, 11.136], [6.516, 6.159, 14.738], [2.34, 0.749, 12.61], [4.809, 10.487, 14.723], [1.083, 7.087, 20.323], [1.464, 0.879, 15.179], [4.134, 3.468, 16.026], [3.891, 1.56, 16.946], [10.04, 1.847, 14.547]]}, "run_times": ["melt and quench of 2 cells with the learned potential PET-MAD, 64 runs (174 atoms): 2,222 to 5,512 s each on 4 vCPUs (AMD EPYC, Intel Xeon).", "r²SCAN relaxation, 128 runs (174 atoms): 111 to 937 s each on 16 vCPUs (AMD EPYC, Intel Xeon).", "HSE06 single point, 4 runs (174 atoms): 446 to 554 s each on 16 vCPUs (AMD EPYC)."]}